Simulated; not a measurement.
{"film": "amorphous In–Zn oxide (In:Zn = 1:3)", "defect": "one added H", "method": "Plane-wave PAW DFT in VASP 6.6.1, with the potentials In_d, Ga_d_GW, Zn, O and H, at 450 eV, in a periodic amorphous cell of about 72 metal atoms, made self-consistent at the one k-point (¼, ¼, ¼). Each run begins with a rough one in PBEsol, which in a charged cell gives a BRMIX warning, as it starts from neutral atoms. Every run is a single point at a structure that r²SCAN relaxed in our DFT code, in a cell that a learned potential had quenched. A defect's structure is a minimum from a search about one site. It needn't be the lowest there, nor its charge the stable one. The cell has one defect for about 100 O, and a uniform background cancels any charge. Its O are matched to the perfect film's by the least movement, which also names any vacant site, and a distance from the defect is from the nearest of that site and its H. r²SCAN and LAK are meta-GGAs, and HSE06 is a screened hybrid. A quadrupole coupling, as NMR sees it, is C_Q = eQV_zz/h, where V_zz is the largest principal value in size of the electric field gradient at the nucleus, with the atoms at rest and no spin. η is that tensor's asymmetry, from 0 to 1, and near 1 the sign of C_Q means little. Q is 2.85783 for ²H, −25.58 for ¹⁷O, 772 for ¹¹⁵In, 107 for ⁷¹Ga and 122 for ⁶⁷Zn, in mb (Pyykkö, Mol. Phys. 116, 1328, 2018), the last good to 8%. The cores are frozen, so their polarisation is left out. The atoms described are any H, any hydroxyl's O, the nearest metal to any H on metal and, where electrons are trapped, the nearby metal or pair of metals whose spheres gain most s electrons in r²SCAN. Beside an H, those must also match the metals that hold the electrons in our DFT code. If that leaves no O or no metal, the most changed one is added, which is that within 4 Å whose 1s level the defect moves most, up or down. In, Ga and Zn count as bonded to O within 2.65, 2.35 and 2.5 Å, and to H within 2.45, 2.2 and 2.25, and H to O within 1.3.", "film's_making": "The film is modelled by 7 cubic, periodic and stoichiometric cells of 153 atoms, with no surface and no hydrogen of their own. A learned potential cooled each from a melt, at 30 K/ps from 1,900 to 700 K, at no pressure. Most compositions were cooled more slowly, but those like this one then tend to crystallise. 3 more of this film's cells were dropped for beginning to crystallise. r²SCAN relaxed the cells to zero pressure, though a cube keeps a shear stress of about 1 GPa, and aged them: it put a vacancy (neutral, and +2) or a proton at each O, or a hydride beside each metal atom, relaxed, undid that and relaxed again, and kept any form that was over 0.04 eV lower with no O–O or metal–metal bond. A wider search can still find lower ones. A sputtered or ALD film isn't made so, and its structure may differ.", "known_errors": "Against PySCF's r²SCAN with all electrons in 11 small molecules, the gradients at In, Ga and Zn were on average 10 to 12% too small with the usual potentials, and 2 to 4% with semicore ones, which free the next s and p shells. With either they were about 4% too small at O, and 3% too large at H. In four cells of amorphous InGaZnO₄, semicore potentials raised In's by 10%, Ga's by 9% and Zn's by 4%. No value here is corrected for that. In five defects' cells with the usual potentials, a cutoff of 600 eV or four k-points moved an element's in r²SCAN by under 1% on average. No larger cell was tried, and no second code has repeated a film.", "lab_check": "Against seven measured couplings of Zn, Ga and O in crystalline oxides and hydroxides, r²SCAN's median miss was 20%, which misses our bar of 15%, LAK's 20% and HSE06's 18%. r²SCAN's were 20 to 26% too small at three Ga, 43% at the one Zn, and up to 17% too large at three O. With semicore potentials, which we tried afterwards, its median miss was 18%. We found none at In or H, or in a film.", "series": "Quadrupole couplings: added H atoms in amorphous In–Zn oxide (In:Zn = 1:3)", "cell": {"name": "cell 5, site 138", "atoms_with_no_defect": "In18 Zn54 O81", "side_Å": 12.4, "film's_density_g/cm³": 6.03}, "charge": "−1", "hydrogen_is": "H on metal", "atoms_within_4_Å_of_the_defect_or_described_below,_by_their_numbers_in_this_cell,_xyz_in_Å": "H 153: 0.00 0.00 0.00; Zn 31: 0.50 -1.31 0.88; Zn 57: -1.57 0.80 -0.12; O 91: -0.26 2.36 -0.19; Zn 34: -1.38 -1.64 -1.16; O 116: 0.44 -2.33 -1.00; O 140: -1.59 0.17 -2.11; O 105: -2.30 -1.17 0.61; O 149: 2.42 -1.01 0.99; O 107: -0.22 -0.85 2.69; Zn 55: 2.78 -0.31 -1.04; O 138: 1.81 1.16 -2.28; O 124: -2.21 1.50 1.70; Zn 66: -2.05 -0.25 2.55; O 148: 2.97 1.43 -0.10; Zn 64: 2.81 0.78 1.71; Zn 44: -0.80 2.86 1.62; In 1: -0.03 1.20 -3.25; In 12: 1.72 2.95 -0.73; O 79: -0.01 -3.31 1.58; Zn 41: -1.97 -3.16 1.40", "about_this_form": ["In r²SCAN this form's highest filled level lies over the conduction edge or within 0.3 eV of it, so in a larger cell the band may take its electrons.", "This form came from a search for H on metal, which usually isn't the lowest at this charge: in r²SCAN a hydroxyl beside a metal–metal bond is often lower."], "nuclei": [{"nucleus": "²H of atom 153", "is": "an H on metal", "neighbours_(and_how_many_O_each_metal_has)": "Zn at 1.65 Å (4 O), Zn at 1.77 Å (5 O); nearest O at 2.38 and 2.58 Å", "C_Q_MHz": {"r²SCAN": 0.061, "LAK": 0.063, "HSE06": 0.063}, "η": {"r²SCAN": 0.24, "LAK": 0.24, "HSE06": 0.25}}, {"nucleus": "¹⁷O of atom 116", "is": "the most changed O within 4 Å", "neighbours_(and_how_many_O_each_metal_has)": "Zn at 1.95 Å (4 O), Zn at 1.97 Å (4 O), Zn at 2.14 Å (4 O), In at 2.19 Å (5 O)", "from_the_defect_Å": 2.58, "in_the_perfect_film": "Zn at 1.96 Å (4 O), Zn at 2.00 Å (4 O), Zn at 2.03 Å (4 O), In at 2.30 Å (5 O)", "moved_from_there_Å": 0.15, "in_the_perfect_film_in_r²SCAN": {"C_Q_MHz": 2.48, "η": 0.75}, "C_Q_MHz": {"r²SCAN": 2.5, "LAK": 2.43, "HSE06": 2.57}, "η": {"r²SCAN": 0.35, "LAK": 0.35, "HSE06": 0.32}}, {"nucleus": "⁶⁷Zn of atom 31", "is": "the nearest metal to an H on metal", "neighbours": "O at 1.95, 2.00, 2.14 and 2.19 Å; H at 1.65 Å; nearest metal Zn at 2.79 Å", "from_the_defect_Å": 1.65, "in_the_perfect_film": "O at 1.93, 1.94, 2.00 and 2.08 Å; nearest metal Zn at 2.90 Å", "moved_from_there_Å": 0.21, "in_the_perfect_film_in_r²SCAN": {"C_Q_MHz": 32.9, "η": 0.27}, "C_Q_MHz": {"r²SCAN": 7.8, "LAK": 8.3, "HSE06": 8.6}, "η": {"r²SCAN": 0.57, "LAK": 0.53, "HSE06": 0.49}}], "other_atoms_within_4_Å": {"columns": "the atom (and its neighbours), its distance from the defect in Å, C_Q in MHz in the perfect film in r²SCAN, the same here in r²SCAN, LAK and HSE06, and η here in r²SCAN", "rows": ["Zn 57 (5 O and 1 H, was 5 O) 1.77 19.0 11.2 11.1 10.7 0.80", "O 91 (In2Zn2) 2.38 2.43 3.17 3.15 3.28 0.09", "Zn 34 (4 O) 2.44 17.2 16.0 16.3 16.5 0.18", "O 140 (In2Zn2) 2.65 2.49 -2.56 -2.38 -2.70 0.86", "O 105 (Zn5, was Zn4) 2.65 -2.76 -2.78 -2.71 -2.84 0.58", "O 149 (Zn4) 2.80 -2.72 -2.79 -2.68 -2.90 0.87", "O 107 (InZn3) 2.83 -2.09 -1.67 -1.63 -1.75 0.67", "Zn 55 (4 O) 2.99 -24.6 -22.8 -23.3 -23.5 0.84", "O 138 (In3Zn) 3.13 2.10 2.12 1.95 2.26 0.84", "O 124 (Zn4) 3.17 1.99 -2.18 -2.07 -2.25 0.91", "Zn 66 (4 O) 3.29 26.6 23.8 24.4 24.0 0.31", "O 148 (In2Zn2) 3.30 1.97 2.02 2.02 2.07 0.40", "Zn 64 (4 O) 3.38 29.0 28.4 28.8 28.9 0.62", "Zn 44 (4 O) 3.38 36.0 37.3 38.1 38.0 0.60", "In 1 (5 O) 3.46 -135 149 146 156 0.80", "In 12 (6 O) 3.49 -348 335 334 353 0.99", "O 79 (In2Zn2) 3.67 2.69 2.56 2.40 2.70 0.85", "Zn 41 (4 O) 3.98 -28.8 -24.9 -25.3 -26.0 0.67"]}, "run_times": ["r²SCAN ground state, with core levels and field gradients, in VASP, 2 runs (153 to 154 atoms): 469 to 571 s each on 16 vCPUs (AMD EPYC).", "LAK ground state, with core levels and field gradients, in VASP (154 atoms): 474 s on 16 vCPUs (Intel Xeon).", "HSE06 ground state, with core levels and field gradients, in VASP (154 atoms): 2,306 s on 16 vCPUs (AMD EPYC)."]}